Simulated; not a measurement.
{"formula": "Hf3ZnIn2", "space_group": "P4/mmm", "property": "relaxed structure and formation energy", "method": {"name": "r²SCAN", "program": "dft", "known_error": "On alloys and other crystals with few anions or none in our tests, it missed measured formation enthalpies by 0.05 eV per atom and volumes by 1.5% on average. Its competing phases and elements may have used any of our builds. Put on one zero, their energies agreed within 0.13 meV per atom in nine of ten, but about one magnetic run in fifty ended in another state."}, "notes": ["A learned potential took the relaxation's first steps, and DFT finished it. No distortion of lower symmetry was looked for, except any that an order of spins or orbitals brings, so the crystal may be unstable against one.", "The values with spin–orbit coupling rest on a further run, with no atom moved. All the others leave it out.", "The hull is built from a list of measured and predicted phases of these elements, in the same method. Most of those were relaxed by a learned potential and then loosely by DFT, which in a few left the potential's cell as it was.", "In our tests the cohesive energies of 22 transition metals missed by 0.4 eV per atom on average, and a compound carries its elements' errors in proportion.", "The states at the Fermi level are averaged over about 0.1 eV.", "A label such as Hf1 counts that element's sites, in the structure's order.", "The formation energy is relative to hcp Hf, hcp Zn and tetragonal In.", "Our list of phases has no other structure of this formula, so none was compared."], "values": {"formation_energy_eV_per_atom": -0.233, "energy_above_hull_meV_per_atom": 30, "cohesive_energy_eV_per_atom": 4.46, "band_gap_eV": 0.0, "states_at_fermi_level_per_eV_per_atom": 0.54, "unenhanced_sommerfeld_coefficient_mJ_per_K2_per_mol_of_atoms": 1.27, "density_g_per_cm3": 11.42, "volume_Å3_per_atom": 20.12, "magnetic_order": "none", "formation_energy_with_spin_orbit_eV_per_atom": -0.234, "band_gap_with_spin_orbit_eV": 0.0, "states_at_fermi_level_with_spin_orbit_per_eV_per_atom": 0.55, "dimensions_of_bonding": 3, "is_polar": false, "nearest_neighbours_Å": {"Hf–Zn": 2.87, "Hf–Hf": 3.08, "In–In": 3.08}, "neighbours": {"Hf1": "4 Hf at 3.08 Å and 8 In at 3.12 Å [cuboctahedron]", "Hf2": "4 Zn at 2.87 Å, 4 Hf at 3.08 Å and 4 In at 3.14 Å [cuboctahedron]", "Zn": "8 Hf at 2.87 Å and 4 Zn at 3.08 Å [cuboctahedron]", "In": "4 In at 3.08 Å and 8 Hf (4 at 3.12 and 4 at 3.14 Å) [cuboctahedron]"}, "lowest_mixture_of_other_formulas": [{"formula": "Hf2Zn2In", "space_group": "Cmmm", "share_of_atoms": 0.417, "formation_energy_eV_per_atom": -0.293, "structure_is_from": "OQMD"}, {"formula": "Hf5In3", "space_group": "P4/mmm", "share_of_atoms": 0.333, "formation_energy_eV_per_atom": -0.231, "structure_is_from": "Alexandria"}, {"formula": "HfIn", "space_group": "P4/mmm", "share_of_atoms": 0.25, "formation_energy_eV_per_atom": -0.257, "structure_is_by_analogy": true}], "energy_above_that_mixture_meV_per_atom": 30}, "structure": {"cell": {"a": 3.08, "c": 12.725}, "sites": [["Hf", "1a", 0, 0, 0], ["Hf", "2g", 0, 0, 0.3532], ["Zn", "1d", 0.5, 0.5, 0.5], ["In", "2h", 0.5, 0.5, 0.1754]], "relaxed_in": "r²SCAN", "before_relaxation": {"source": "a calculated one from the Alexandria database", "space_group": "P4/mmm", "cell": {"a": 3.085, "c": 12.893}, "sites": [["Hf", "1a", 0, 0, 0], ["Hf", "2g", 0, 0, 0.3524], ["Zn", "1d", 0.5, 0.5, 0.5], ["In", "2h", 0.5, 0.5, 0.1748]]}}, "notes_on_the_results": {"notes": ["No lower state came from starting with parallel or opposed spins. The first, coarse run had moments, which died in the relaxation."]}, "run_times": {"relaxation_and_ground_state": ["The learned potential PET-MAD, first guess at the structure, which DFT may not use (6 atoms): 15 s on 4 vCPUs (AMD EPYC).", "r²SCAN single point, 11 runs: from 8 s (6 atoms, 256 k-points, light settings) to 34 s (12 atoms, 128 k-points, spin-polarised, light settings) on 4 vCPUs (AMD EPYC), summing to 3.3 min.", "r²SCAN relaxation, 2 runs (6 atoms, 288 k-points, spin-polarised, 5 steps): 13 to 16 s each on 16 vCPUs (AMD EPYC).", "r²SCAN single point with band energies (6 atoms, 507 k-points, bands at 198 k-points): 24 s on 4 vCPUs (AMD EPYC).", "r²SCAN single point with density of states (6 atoms, 200 k-points, 1,600-point k-mesh for the density of states): 20 s on 4 vCPUs (AMD EPYC).", "r²SCAN+SOC single point with density of states (6 atoms, 200 k-points, 1,600-point k-mesh for the density of states): 18 s on 16 vCPUs (AMD EPYC).", "Together these used 30 vCPU-minutes."]}}